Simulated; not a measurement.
{"formula": "La6Bi3Sb2Te", "space_group": "C2/m", "property": "electric field gradients and quadrupole couplings", "method": {"name": "r²SCAN+rVV10", "program": "dft", "known_error": "In our tests on 74 crystals, 83 quadrupole couplings of various elements lay typically 10% from the measured ones, and within 25% four times in five, though small ones can be far off."}, "notes": ["The gradients are for atoms at rest. Vzz is the tensor's principal value of largest size. A coupling is the size of eQVzz/h, for the isotope's tabulated quadrupole moment Q (Stone, IAEA, INDC(NDS)-0833, 2021, and for Bi arXiv:2503.19488). A site's number counts its element's sites in the structure's order. The gradients are calculated with harder PAW data than usual, which can change the gradients at elements other than Bi by about a tenth.", "Spin–orbit coupling is left out, which can move the gradients at and beside Bi, Sb and Te. In our tests it moved some heavy elements' by next to nothing, and Bi's in Bi₂Se₃ by over half."], "caution": "Some of these results are doubtful; see the notes after them.", "structure": {"cell": {"a": 20.228, "b": 4.646, "c": 9.282, "beta": 103.2}, "sites": [["La", "4i", 0.1681, 0, 0.0809], ["La", "4i", 0.1682, 0, 0.5874], ["La", "4i", 0.4986, 0, 0.2461], ["Bi", "2a", 0, 0, 0], ["Bi", "4i", 0.3347, 0, 0.6663], ["Sb", "4i", 0.3339, 0, 0.1679], ["Te", "2c", 0, 0, 0.5]], "relaxed_in": "r²SCAN+rVV10", "starting_structure": "a calculated one from the Alexandria database"}, "values": {"sites": {"La1": {"Vzz_1e21_V_per_m2": null}, "La2": {"Vzz_1e21_V_per_m2": 3.57, "asymmetry": 0.0, "isotope": "139La", "quadrupole_coupling_size_MHz": 17.8, "highest_NQR_line_MHz": 3.82}, "La3": {"Vzz_1e21_V_per_m2": -4.03, "asymmetry": 0.06, "isotope": "139La", "quadrupole_coupling_size_MHz": 20.1, "highest_NQR_line_MHz": 4.3}, "Bi1": {"Vzz_1e21_V_per_m2": -2.97, "asymmetry": 0.66, "Vzz_axis": "along b", "isotope": "209Bi", "quadrupole_coupling_size_MHz": 30.3, "highest_NQR_line_MHz": 4.87}, "Bi2": {"Vzz_1e21_V_per_m2": -2.62, "asymmetry": 0.49, "Vzz_axis": "at 25° to its shortest bond (to La)", "isotope": "209Bi", "quadrupole_coupling_size_MHz": 26.8, "highest_NQR_line_MHz": 4.37}, "Sb": {"Vzz_1e21_V_per_m2": -0.9, "asymmetry": 0.73, "isotope": "121Sb", "quadrupole_coupling_size_MHz": 11.8, "highest_NQR_line_MHz": 3.25}, "Te": {"Vzz_1e21_V_per_m2": 1.62, "asymmetry": 0.69}}}, "ground_state": {"method": "r²SCAN+rVV10", "program": "dft", "energy_above_hull_meV_per_atom": 4, "magnetic_order": "none"}, "notes_on_the_results": {"notes": ["In 10²¹ V/m², Vzz comes out as +0.14 (asymmetry 0.10) at La1. That isn't given as a value, since it changes much with the k-points.", "At Bi1, a coarser mesh of k-points changes the gradient by 13%.", "At Bi2, a coarser mesh of k-points changes the gradient by 13%.", "By Löwdin's projections, Bi1's p orbital along the axis of Vzz holds 1.28 electrons, and the two across it 1.29 each on average; Bi2's p orbital along the axis of Vzz holds 1.29 electrons, and the two across it 1.29 each on average. These counts move charge from anions to cations, so they compare only between sites with like neighbours, and to about 0.03 electron. In our tests an imbalance of under 0.2 electron followed the gradient poorly.", "At La2, La3, Sb and Te, a coarser mesh of k-points may change the gradient by up to a quarter, or by 0.04 × 10²¹ V/m² where it is small."]}, "run_times": {"this_property": ["r²SCAN+rVV10 single point with electric field gradients, 2 runs (12 atoms, 800 eV cutoff): 58 s (240 k-points) and 1.8 min (540 k-points) on 16 vCPUs (AMD EPYC).", "r²SCAN+rVV10 single point (12 atoms, 240 k-points): 32 s on 16 vCPUs (AMD EPYC).", "Together these used 53 vCPU-minutes."]}}